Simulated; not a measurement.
{"material": "amorphous Sb₂₄Te₃₉Se₃₇", "nominal_atomic_percent": {"Sb": 24.0, "Se": 37.0, "Te": 39.0}, "how_its_cells_were_made": "A learned potential (a NEP) cooled 6 melts of about 100 atoms (starting temperature 1200 K) at 0.7 K/ps, under 0.3 GPa, and another, PET-MAD, annealed them. VASP, in r²SCAN+rVV10 without spin, then relaxed each glass's atoms and volume at 0 K. The melts were cooled under a load, which was chosen to bring six trial glasses near their measured densities. So fast a quench leaves more disorder than a real glass has, and the composition may really crystallise or unmix.", "cell": "Number 4 of 6. One cell's values scatter about the glass's.", "atoms_in_the_cell": {"Sb": 24, "Se": 37, "Te": 39}, "structure": {"method": "A learned potential's quench, last relaxed in r²SCAN+rVV10 by our DFT code.", "cubic_cell_side_angstrom": 14.861, "positions_angstrom": {"Sb": [[3.3, 11.3, 9.17], [5.03, 0.68, 12.62], [3.43, 14.18, 5.0], [7.66, 9.11, 1.32], [4.94, 2.22, 1.19], [14.17, 13.48, 9.06], [10.45, 9.09, 3.85], [11.39, 8.97, 9.26], [8.95, 2.6, 1.85], [0.25, 10.26, 11.19], [6.8, 9.33, 10.62], [2.01, 5.14, 6.95], [11.4, 4.67, 4.21], [4.44, 8.01, 14.31], [6.66, 5.18, 12.86], [11.3, 2.73, 7.36], [4.69, 2.83, 5.47], [8.49, 7.0, 6.2], [4.38, 10.98, 2.41], [12.82, 1.46, 1.35], [10.38, 6.09, 11.65], [14.84, 7.27, 9.11], [13.29, 8.19, 1.02], [6.5, 12.09, 7.29]], "Se": [[14.09, 0.0, 3.37], [13.34, 4.12, 6.78], [0.62, 7.31, 6.58], [0.85, 7.83, 1.85], [3.36, 0.44, 10.57], [8.67, 6.67, 13.53], [5.42, 9.74, 8.33], [1.15, 12.96, 6.18], [10.08, 10.01, 0.66], [7.75, 9.24, 5.34], [13.11, 9.28, 3.39], [4.45, 10.78, 5.08], [2.39, 1.49, 5.98], [10.2, 5.79, 2.15], [13.66, 10.56, 14.65], [5.57, 5.73, 0.27], [2.31, 9.05, 10.09], [13.62, 4.97, 3.0], [12.21, 12.96, 10.71], [1.16, 12.69, 10.79], [11.07, 7.32, 5.69], [1.35, 5.0, 9.42], [5.54, 0.89, 3.99], [12.22, 6.55, 8.82], [6.89, 13.06, 9.73], [4.3, 8.46, 2.13], [13.87, 10.16, 8.8], [4.58, 13.86, 7.38], [3.67, 4.64, 3.72], [12.33, 0.43, 6.79], [8.29, 0.1, 1.83], [6.95, 11.37, 2.47], [6.43, 1.8, 8.19], [11.12, 1.95, 3.31], [6.98, 2.38, 14.46], [6.49, 9.78, 14.02], [3.23, 2.26, 13.82]], "Te": [[4.97, 6.62, 4.82], [9.0, 3.26, 10.96], [10.32, 14.04, 7.82], [13.18, 11.88, 5.74], [14.72, 3.96, 12.68], [13.45, 12.26, 3.0], [11.72, 2.59, 10.18], [8.62, 7.4, 9.43], [8.91, 11.49, 9.7], [1.6, 2.76, 2.06], [8.4, 14.72, 5.89], [10.74, 2.58, 14.13], [2.68, 10.51, 13.42], [14.85, 7.02, 12.95], [11.71, 0.1, 12.44], [14.66, 1.35, 9.73], [4.72, 11.83, 11.69], [7.92, 12.81, 13.97], [0.08, 3.25, 4.48], [9.55, 13.53, 3.61], [7.79, 3.43, 4.5], [4.77, 5.96, 7.5], [10.47, 11.15, 5.76], [7.86, 6.01, 3.42], [1.85, 6.31, 0.01], [11.8, 8.65, 12.09], [4.55, 2.6, 10.03], [14.8, 1.02, 12.45], [2.9, 4.22, 12.19], [1.47, 14.81, 1.88], [12.18, 4.93, 13.86], [9.9, 10.92, 13.11], [7.48, 4.07, 8.75], [2.06, 10.59, 6.0], [12.07, 13.82, 0.22], [4.36, 14.37, 0.45], [8.69, 14.66, 12.17], [1.0, 11.45, 0.67], [5.0, 7.1, 11.35]]}}, "density": {"method": "The volume that VASP's r²SCAN+rVV10 gave after the learned potential's quench.", "known_error": "It was about 4% under the measured density in 32 chalcogenide glasses and films.", "g_per_cm3": 5.47}, "thermal_conductivity": {"method": "Calculated by the harmonic theory of Allen and Feldman, in r²SCAN+rVV10 without spin, by our plane-wave PAW DFT code. That relaxed the cell's atoms again at its volume, to 0.003 eV/Å, and found its force constants by perturbation theory, at 300 eV and Γ. They were interpolated to 4×4×4 wavevectors. The long-ranged forces of the Born charges are left out in this cell, where the filled and empty levels at that k-point, which may be a defect's, lie within 0.5 eV, and the levels there are smeared by 0.05 eV. A mode's diffusivity sums its couplings to the others by the heat flux, and we gave that sum's delta function a Gaussian's standard deviation of 0.28 meV, which is four spacings of the lower half of the modes. The modes have Bose–Einstein statistics, and the structure is frozen at every temperature. Anharmonicity, the long free paths of sound waves, any electrons' heat and a film's interfaces are left out.", "known_error": "It usually reads low, and it failed its check on changes. For about 35 chalcogenide glasses and films at room temperature, it gave a median of about 0.75 of the measured value, and 0.6 to 1.15 for eight in ten. Most bulk selenides read about 0.7, as did Ge₂Sb₂Te₅, the best-measured film, while one laboratory's films and two Te-rich glasses mostly read high. It followed the changes among bulk Ge–Ga–Se glasses, but among like tellurides it did worse than assuming none. Other temperatures are unchecked, and many such glasses soften or crystallise below 600 K.", "cautions": ["Some of these results are doubtful; see the notes after them."], "at_300_k_w_per_m_k": 0.163, "along_x_y_and_z_at_300_k_w_per_m_k": [0.194, 0.154, 0.142], "by_temperature_w_per_m_k": {"100 K": 0.153, "150 K": 0.159, "200 K": 0.161, "250 K": 0.163, "300 K": 0.163, "400 K": 0.164, "500 K": 0.164, "600 K": 0.164}, "notes_on_the_results": {"cautions": ["In this cell, some interpolated modes away from Γ are imaginary, and are left out."]}}, "run_times": ["r²SCAN+rVV10 relaxation, perturbation theory and Allen–Feldman sums in our DFT code (100 atoms): 2,956 s on 16 vCPUs (AMD EPYC)."]}